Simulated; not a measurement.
{"formula": "Y2WC2", "space_group": "P4_2/mnm", "property": "relaxed structure and formation energy", "method": {"name": "r²SCAN", "program": "dft", "known_error": "On alloys and other crystals with few anions or none in our tests, it missed measured formation enthalpies by 0.05 eV per atom and volumes by 1.5% on average. Its competing phases and elements may have used any of our builds. Put on one zero, their energies agreed within 0.13 meV per atom in nine of ten, but about one magnetic run in fifty ended in another state."}, "notes": ["A learned potential took the relaxation's first steps, and DFT finished it. No distortion of lower symmetry was looked for, except any that an order of spins or orbitals brings, so the crystal may be unstable against one.", "The values with spin–orbit coupling rest on a further run, with no atom moved. All the others leave it out.", "The hull is built from a list of measured and predicted phases of these elements, in the same method. Most of those were relaxed by a learned potential and then loosely by DFT, which in a few left the potential's cell as it was.", "In our tests the cohesive energies of 22 transition metals missed by 0.4 eV per atom on average, and a compound carries its elements' errors in proportion.", "The states at the Fermi level are averaged over about 0.1 eV.", "A label such as C1 counts that element's sites, in the structure's order.", "The formation energy is relative to hcp Y (ferromagnetic in r²SCAN, unlike the real metal; the moments lower that metal by about 40 meV per Y atom), bcc W and graphite.", "Our list of phases has no other structure of this formula, so none was compared."], "values": {"formation_energy_eV_per_atom": -0.442, "energy_above_hull_meV_per_atom": 0, "cohesive_energy_eV_per_atom": 6.73, "band_gap_eV": 0.0, "states_at_fermi_level_per_eV_per_atom": 0.38, "unenhanced_sommerfeld_coefficient_mJ_per_K2_per_mol_of_atoms": 0.88, "density_g_per_cm3": 7.89, "volume_Å3_per_atom": 16.22, "magnetic_order": "none", "formation_energy_with_spin_orbit_eV_per_atom": -0.434, "band_gap_with_spin_orbit_eV": 0.0, "states_at_fermi_level_with_spin_orbit_per_eV_per_atom": 0.37, "dimensions_of_bonding": 3, "is_polar": false, "nearest_neighbours_Å": {"W–C": 2.09, "Y–C": 2.43}, "neighbours": {"Y": "4 C (1 at 2.43, 1 at 2.48 and 2 at 2.59 Å), 6 Y (1 at 3.12, 1 at 3.23 and 4 at 3.45 Å) and 5 W (2 at 3.23, 1 at 3.39 and 2 at 3.44 Å)", "W": "4 C (2 at 2.09 and 2 at 2.11 Å), 1 W at 2.88 Å and 10 Y (4 at 3.23, 2 at 3.39 and 4 at 3.44 Å)", "C1": "2 W at 2.11 Å (180° apart) and 4 Y at 2.59 Å", "C2": "2 W at 2.09 Å (87° apart) and 4 Y (2 at 2.43 and 2 at 2.48 Å)"}, "lowest_mixture_of_other_formulas": [{"formula": "Y3WC3", "space_group": "Cmcm", "share_of_atoms": 0.933, "formation_energy_eV_per_atom": -0.472, "structure_is_from": "Alexandria"}, {"formula": "W", "share_of_atoms": 0.067}], "energy_above_that_mixture_meV_per_atom": -1}, "structure": {"cell": {"a": 5.727, "c": 9.893}, "sites": [["Y", "8j", 0.1996, 0.1996, 0.3425], ["W", "4f", 0.1778, 0.1778, 0], ["C", "4c", 0, 0.5, 0], ["C", "4e", 0, 0, 0.1526]], "relaxed_in": "r²SCAN", "before_relaxation": {"source": "a guess, made by putting other elements into another crystal's structure, and relaxing or resizing it with learned potentials", "space_group": "P4_2/mnm", "cell": {"a": 5.695, "c": 9.945}, "sites": [["Y", "8j", 0.1996, 0.1996, 0.3442], ["W", "4f", 0.1798, 0.1798, 0], ["C", "4c", 0, 0.5, 0], ["C", "4e", 0, 0, 0.15]]}}, "notes_on_the_results": {"notes": ["Through its 4 C, Y shares edges with 1 Y and 2 W, and corners with 10 Y (Y–C–Y 81 to 180°) and 4 W. Through its 4 C, W shares edges with 4 Y and 1 W, and corners with 8 Y and 2 W (W–C–W 180°).", "The relaxed crystal is itself among the listed phases, one built by analogy with a form of Ce₂WC₂.", "No lower state came from starting with parallel spins."]}, "run_times": {"relaxation_and_ground_state": ["The learned potential PET-MAD, first guess at the structure, which DFT may not use (20 atoms): 13 s on 4 vCPUs (AMD EPYC).", "r²SCAN single point, 4 runs (20 atoms): from 12 s (100 k-points, light settings) to 30 s (100 k-points, spin-polarised, light settings) on 4 vCPUs, summing to 90 s.", "r²SCAN single point (20 atoms, 294 k-points): 9 s on 16 vCPUs (AMD EPYC).", "r²SCAN relaxation (20 atoms, 128 k-points, 4 steps): 11 s on 16 vCPUs (AMD EPYC).", "r²SCAN single point with band energies (20 atoms, 150 k-points, bands at 88 k-points): 16 s on 16 vCPUs (AMD EPYC).", "r²SCAN single point with density of states (20 atoms, 75 k-points, 600-point k-mesh for the density of states): 9 s on 16 vCPUs (AMD EPYC).", "r²SCAN+SOC single point with density of states (20 atoms, 75 k-points, 600-point k-mesh for the density of states): 23 s on 16 vCPUs (AMD EPYC).", "Together these used 25 vCPU-minutes."]}}